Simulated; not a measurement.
{"formula": "CaRu2GeAs", "space_group": "I4mm", "property": "plasma frequency and Fermi velocity", "method": {"name": "r²SCAN", "program": "The DFT code and BoltzTraP2 26.3.1", "known_error": "In our tests on 28 metals, its plasma frequencies missed the measured ones by 13% in the median and were mostly too high, most of all in the magnets Fe and FeSn, at 1.7 and 2.6 times the measured."}, "notes": ["BoltzTraP2 interpolated the bands from 210 irreducible k-points. The sums over the Fermi surface are at 300 K, without spin–orbit coupling. The plasma frequency is Drude's, unscreened. All electrons are taken to have one mean free path λ, which isn't calculated. Correlations that make electrons heavier are left out."], "structure": {"cell": {"a": 4.22, "c": 10.097}, "sites": [["Ca", "2a", 0, 0, 0], ["Ru", "4b", 0, 0.5, 0.2489], ["Ge", "2a", 0, 0, 0.3672], ["As", "2a", 0, 0, 0.6337]], "relaxed_in": "r²SCAN", "starting_structure": "a calculated one from the Open Quantum Materials Database"}, "values": {"plasma_frequency_eV": 3.72, "rms_fermi_velocity_1e5_m_per_s": 4.16, "resistivity_times_mean_free_path_1e-16_ohm_m2": 16.1, "lowest_plasma_frequency_eV": 3.49, "highest_plasma_frequency_eV": 4.13, "resistivity_times_mean_free_path_along_best_axis_1e-16_ohm_m2": 12.5, "resistivity_times_mean_free_path_along_worst_axis_1e-16_ohm_m2": 18.7}, "ground_state": {"method": "r²SCAN", "program": "dft", "energy_above_hull_meV_per_atom": 0, "magnetic_order": "none"}, "notes_on_the_results": {"notes": ["The plasma frequency is 3.49 eV in the ab plane and 4.13 along c, with a root mean square of 3.72. On their own k-mesh, these sums have 0.55 states per eV and atom at the Fermi level.", "The resistivity times λ is 18.7 × 10⁻¹⁶ Ω m² in the ab plane and 12.5 along c, with a harmonic mean of 16.1."]}, "run_times": {"this_property": ["r²SCAN single point with band energies, 3 runs (5 atoms, 512 k-points): from 15 s (bands at 89 k-points) to 37 s (bands at 320 k-points) on 4 vCPUs (AMD EPYC), summing to 74 s.", "BoltzTraP2, band interpolation and Boltzmann transport, 2 runs (5 atoms, 5 bands): 6 s (89 irreducible k-points) and 7 s (210 irreducible k-points) on 4 vCPUs (AMD EPYC).", "Together these used 5.8 vCPU-minutes."]}}